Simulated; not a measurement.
{"formula": "CaMg14VO16", "space_group": "P4/mmm", "property": "altermagnetism and spin splitting", "method": {"name": "r²SCAN+U (U = 1 eV on V)", "program": "dft", "known_error": "Its classing of a given order agreed with a second analysis for all 137 antiferromagnets in our tests, so it is as sure as the calculated order and structure."}, "notes": ["The remaining notes are on the crystal's structure and ground state.", "In our tests on oxides, the gap in r²SCAN with a U missed measured ones by 0.5 eV on average, and was about as often too wide as too narrow.", "r²SCAN+U can choose the wrong magnetic order, or give one to a crystal that really has none."], "caution": "The crystal's structure or ground state is in some doubt; see the notes after the results.", "values": {"is_altermagnet": false, "largest_spin_moment_within_a_sphere_μB": 2.22}, "structure": {"cell": {"a": 8.511, "c": 4.276}, "sites": [["Ca", "1a", 0, 0, 0], ["Mg", "2f", 0, 0.5, 0], ["Mg", "4j", 0.2529, 0.2529, 0], ["Mg", "4m", 0.2559, 0, 0.5], ["Mg", "4o", 0.2497, 0.5, 0.5], ["V", "1c", 0.5, 0.5, 0], ["O", "1b", 0, 0, 0.5], ["O", "1d", 0.5, 0.5, 0.5], ["O", "2e", 0, 0.5, 0.5], ["O", "4k", 0.2504, 0.2504, 0.5], ["O", "4l", 0.2633, 0, 0], ["O", "4n", 0.2475, 0.5, 0]], "relaxed_in": "r²SCAN+U (U = 1 eV on V)", "starting_structure": "a calculated one from the Materials Project"}, "ground_state": {"method": "r²SCAN+U", "program": "dft", "energy_above_hull_meV_per_atom": 43, "magnetic_order": "antiferromagnetic"}, "notes_on_the_results": {"notes": ["In the calculated order, spins are opposed in all of the V–V pairs at 4.28 Å. The real crystal's pattern can be another.", "It isn't an altermagnet, since a translation takes one spin's atoms to the other's, which makes the two spins' bands the same at every k-point. None of the orders that were searched is one.", "The remaining notes are on the crystal's structure and ground state.", "The lowest calculated mixture of competing phases rests on the fitted energy of V, with which that metal's compounds are usually off by 0.1 eV for each of its atoms, and seldom by over 0.3. Alloys and other metal-rich compounds of V are left out in r²SCAN+U, and one of them might lower the mixture."]}}